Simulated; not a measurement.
{"material": "amorphous SiO₂/largely crystalline HfO₂ with an oxide layer of 75% Ta and 25% In", "family": "dipole layers between amorphous silica and largely crystalline hafnia", "design": {"dopant": "In", "codopant": "Ta", "share": 75}, "added_cations_1e14_per_cm2": {"In": 1.81, "Ta": 5.44}, "method": "Learned potentials made this structure. NEP89 quenched the two films, and PET-MAD relaxed them, and then, with every mass set to 25 u, melted the middle of the stack at 5000 K, held it at 3200 K for 4.5 ps, cooled it to 1400 K in 9 ps and then to 100 K, and relaxed it. r²SCAN at 500 eV (PAW, Γ point, dipole correction) then relaxed it for up to 12 steps, towards 0.12 eV/Å. Atoms tagged 0 stayed where the potentials put them, and those tagged 2 moved as one body. The undoped stacks' and crystalline oxides' values were calculated beforehand in the DFT code, with the same PAW files. A threshold shift is the vacuum step of a blank, which is the same stack with a layer of HfO₂, less this stack's.", "check_against_measurements": "This method missed its check: for six elements, differences between mean shifts were 0.32 V off, where 0.25 was allowed and predicting no change gives 0.44. That supports a large change's direction, and not its size. The other quantities are unchecked. No measured shift was compared for In.", "limits": "There is no silicon channel, gate metal or fixed charge, and the layer was put at the interface by hand. The potentials have no explicit long-range electrostatics. PET-MAD's energies favour large dipoles more than r²SCAN's do, so it probably exaggerates differences between layers. The slab's free faces can set its gap. The melt's height is fixed by an assumed volume for each oxide, which the added thickness mostly repeats.", "note": "This is one small glass. Its step scatters from glass to glass by 0.6 to 1.2 V, depending on the layer, so only the mean of many is a prediction. A state's shares are as the DFT code divides it among the atoms, and another division would give other shares.", "zero_of_the_shifts": "The blank only adds HfO₂ to HfO₂, which should shift nothing, yet its vacuum step lies 0.26 ± 0.05 V from that of the stack with no layer, for an unknown cause. So the zero of these shifts is unsure by about that much, and those from the blank were mostly more negative than the measured ones. This layer's mean shift is negative from the blank and positive from the stack with no layer, so the calculation doesn't show which way it moves a threshold.", "threshold_shift_of_all_cells_V": {"mean": -0.148, "standard_error": 0.063, "cells": 125, "mean_from_the_stack_with_no_layer": 0.108}, "r2SCAN": {"vacuum_step_hafnia_less_silica_eV": -0.992, "slab_gap_eV": 3.331, "highest_filled_state_shares": {"Si": 0.0, "O": 0.95, "Hf": 0.05, "Ta": 0.0, "In": 0.0}, "lowest_empty_state_shares": {"Si": 0.03, "O": 0.47, "Hf": 0.02, "Ta": 0.21, "In": 0.28}, "threshold_shift_V": -1.09, "largest_force_left_eV_per_angstrom": 0.101, "dopants": {"In": {"effective_coordination_number": 3.99, "oxygen_bond_angstrom": 2.083, "share_of_its_oxygens_on_Si": 0.5, "share_of_its_oxygens_on_Hf": 0.12}, "Ta": {"effective_coordination_number": 4.87, "oxygen_bond_angstrom": 1.938, "share_of_its_oxygens_on_Si": 0.19, "share_of_its_oxygens_on_Hf": 0.54}}, "Si_O_Si_bridges": 42, "oxygens_on_one_Si": 12, "O_O_bonds": 0}, "structure_from_the_learned_potentials": {"cell_angstrom": [10.5, 10.5, 30.0], "elements": "Si Si Si O O Si O Si O O O O O Si O Si O Si O O O Si O O Si O O O O O Si Si Si O Si Si O Si O O O O Si O Si O O O O O Si Si O O O Si Si O O O Si O O Si O O O O O O O O Hf O O O Hf O O O O O O O O O O O Hf Hf O O O O Hf O Hf Hf Hf Hf Hf O O O O Hf O Hf O Hf Hf O O O O Hf O O Hf O Hf Hf Hf O O Hf Hf O Hf Hf O O O O Hf O O O O O O O O O O O O O Ta O O In Ta Ta O O O In Ta O O O Ta Ta O O O O O O", "tags": "10000010011110101010001000001111110011000001101000111111111011110110100012221221221222211111122111212121121212221121112221122111221221211122122111111111111111111111111111", "positions_angstrom": [[4.48, 7.701, 11.495], [4.351, 6.326, 9.014], [2.448, 8.462, 8.165], [2.838, 4.144, 6.325], [7.627, 9.33, 5.467], [5.653, 1.527, 7.914], [5.197, 0.698, 9.212], [7.677, 0.293, 6.162], [6.146, 0.677, 6.595], [5.141, 1.12, 13.667], [8.472, 7.768, 12.475], [3.956, 6.479, 10.563], [3.373, 7.757, 12.665], [7.079, 5.138, 6.267], [6.844, 1.203, 11.597], [1.261, 4.443, 6.575], [2.31, 3.548, 10.25], [0.442, 7.311, 6.516], [4.518, 9.173, 10.81], [1.574, 8.473, 6.782], [0.241, 3.421, 5.774], [9.214, 2.897, 6.09], [7.503, 0.173, 14.316], [8.537, 1.519, 5.431], [8.112, 7.9, 6.097], [5.745, 7.101, 8.856], [7.882, 7.853, 7.718], [10.353, 6.924, 7.967], [10.146, 3.762, 10.575], [6.507, 4.791, 16.224], [0.328, 7.275, 9.485], [8.446, 1.024, 11.444], [7.459, 6.684, 11.834], [0.899, 5.963, 10.233], [7.291, 6.694, 8.707], [4.309, 4.074, 7.004], [5.067, 9.519, 15.062], [9.635, 8.622, 11.774], [3.362, 9.729, 8.513], [4.557, 2.524, 7.316], [8.149, 4.062, 5.706], [8.451, 0.153, 7.579], [8.473, 1.536, 8.448], [9.686, 8.124, 10.249], [3.982, 10.371, 9.839], [7.405, 5.312, 7.859], [1.505, 8.38, 9.46], [3.285, 7.091, 8.079], [7.002, 2.208, 8.518], [9.685, 7.836, 5.663], [5.919, 0.346, 14.875], [1.735, 0.238, 14.751], [7.758, 6.439, 10.24], [0.715, 4.616, 13.413], [9.134, 10.141, 11.929], [1.962, 8.344, 13.248], [5.75, 2.069, 12.486], [8.965, 1.244, 9.952], [4.562, 2.63, 11.525], [4.376, 4.826, 8.438], [2.977, 2.393, 11.182], [5.929, 7.228, 12.078], [6.518, 3.234, 13.264], [0.929, 4.359, 9.823], [0.984, 4.418, 8.195], [2.932, 0.886, 10.546], [1.951, 7.605, 14.667], [9.368, 2.627, 7.688], [0.601, 8.336, 12.406], [7.318, 6.586, 5.533], [1.026, 5.926, 5.937], [5.529, 4.662, 6.078], [4.001, 8.365, 19.262], [3.784, 6.446, 22.747], [6.271, 1.2, 24.506], [3.784, 9.946, 22.748], [7.301, 1.226, 17.959], [6.314, 6.446, 22.549], [1.066, 6.442, 22.57], [1.965, 9.915, 16.13], [6.27, 4.697, 24.503], [3.472, 1.192, 24.566], [5.411, 10.053, 19.035], [8.711, 8.194, 24.569], [1.026, 4.693, 24.526], [6.271, 8.202, 24.499], [9.04, 2.939, 22.754], [2.06, 1.768, 15.026], [6.803, 9.806, 20.447], [3.769, 8.11, 15.409], [2.486, 8.054, 20.551], [0.018, 4.703, 20.736], [5.189, 4.596, 20.915], [6.313, 9.953, 22.545], [2.323, 6.443, 24.149], [0.82, 8.638, 18.747], [6.369, 6.247, 20.427], [0.362, 9.874, 17.382], [10.158, 1.191, 23.049], [1.225, 9.963, 20.356], [7.564, 9.944, 24.134], [2.798, 2.932, 18.887], [1.068, 9.944, 22.568], [7.753, 5.342, 12.675], [10.315, 1.135, 20.993], [2.322, 2.942, 24.149], [0.594, 0.801, 18.732], [10.155, 4.691, 23.052], [4.979, 6.48, 19.018], [7.564, 6.444, 24.136], [2.323, 9.943, 24.15], [9.04, 9.942, 22.752], [7.627, 7.98, 20.087], [1.93, 5.816, 18.818], [6.315, 2.942, 22.546], [0.957, 2.553, 20.311], [5.075, 1.322, 20.987], [7.526, 1.226, 20.126], [7.563, 2.94, 24.135], [3.471, 8.193, 24.566], [4.902, 4.696, 23.03], [6.413, 2.939, 20.501], [9.09, 4.794, 19.101], [1.068, 2.937, 22.567], [3.786, 2.944, 22.75], [0.85, 6.821, 20.302], [3.962, 1.221, 19.361], [5.264, 8.209, 20.909], [4.901, 8.197, 23.028], [4.903, 1.196, 23.029], [9.449, 3.036, 14.816], [1.027, 8.195, 24.526], [8.71, 4.69, 24.567], [1.323, 3.912, 16.154], [10.156, 8.194, 23.051], [7.726, 4.524, 20.541], [10.367, 8.399, 21.017], [5.649, 2.351, 18.68], [1.027, 1.195, 24.526], [8.713, 1.19, 24.568], [0.313, 3.537, 18.494], [9.041, 6.443, 22.757], [3.47, 4.695, 24.564], [5.05, 6.612, 15.175], [2.929, 10.066, 18.958], [9.069, 2.002, 12.627], [3.964, 4.934, 17.083], [9.692, 6.678, 19.005], [9.857, 3.309, 16.72], [9.321, 4.984, 16.865], [9.454, 8.528, 16.822], [9.442, 4.141, 12.467], [5.652, 6.172, 17.126], [2.373, 4.393, 17.768], [8.028, 9.848, 18.522], [2.414, 1.243, 20.74], [8.379, 2.961, 18.069], [5.728, 4.764, 14.309], [8.27, 7.916, 18.127], [6.749, 7.797, 17.006], [3.654, 4.329, 14.101], [0.1, 0.113, 14.422], [9.072, 1.155, 14.512], [2.03, 3.533, 14.126], [3.937, 7.776, 17.286], [9.19, 1.152, 16.473], [6.212, 1.086, 16.281], [7.334, 5.939, 18.487], [2.413, 9.916, 13.538], [2.145, 2.43, 12.567]]}, "structure_after_r2SCAN": {"cell_angstrom": [10.5, 10.5, 30.0], "elements": "Si Si Si O O Si O Si O O O O O Si O Si O Si O O O Si O O Si O O O O O Si Si Si O Si Si O Si O O O O Si O Si O O O O O Si Si O O O Si Si O O O Si O O Si O O O O O O O O Hf O O O Hf O O O O O O O O O O O Hf Hf O O O O Hf O Hf Hf Hf Hf Hf O O O O Hf O Hf O Hf Hf O O O O Hf O O Hf O Hf Hf Hf O O Hf Hf O Hf Hf O O O O Hf O O O O O O O O O O O O O Ta O O In Ta Ta O O O In Ta O O O Ta Ta O O O O O O", "tags": "10000010011110101010001000001111110011000001101000111111111011110110100012221221221222211111122111212121121212221121112221122111221221211122122111111111111111111111111111", "positions_angstrom": [[4.458, 7.707, 11.496], [4.351, 6.326, 9.014], [2.448, 8.462, 8.165], [2.838, 4.144, 6.325], [7.627, 9.33, 5.467], [5.653, 1.527, 7.914], [5.198, 0.698, 9.21], [7.677, 0.293, 6.162], [6.146, 0.677, 6.595], [5.055, 1.091, 13.666], [8.474, 7.682, 12.487], [3.94, 6.485, 10.558], [3.328, 7.781, 12.644], [7.079, 5.138, 6.267], [6.802, 1.267, 11.632], [1.261, 4.443, 6.575], [2.296, 3.554, 10.274], [0.442, 7.311, 6.516], [4.513, 9.178, 10.806], [1.574, 8.473, 6.782], [0.241, 3.421, 5.774], [9.214, 2.897, 6.09], [7.404, 0.201, 14.372], [8.537, 1.519, 5.431], [8.112, 7.9, 6.097], [5.745, 7.101, 8.856], [7.882, 7.853, 7.718], [10.353, 6.924, 7.967], [10.129, 3.741, 10.555], [6.338, 4.792, 16.366], [0.318, 7.275, 9.489], [8.396, 1.018, 11.463], [7.426, 6.641, 11.825], [0.867, 5.957, 10.241], [7.291, 6.694, 8.707], [4.309, 4.074, 7.004], [4.99, 9.532, 15.122], [9.585, 8.597, 11.78], [3.362, 9.729, 8.513], [4.557, 2.524, 7.316], [8.149, 4.062, 5.706], [8.451, 0.153, 7.579], [8.473, 1.536, 8.448], [9.674, 8.13, 10.244], [3.979, 10.379, 9.842], [7.405, 5.312, 7.859], [1.506, 8.367, 9.46], [3.285, 7.091, 8.079], [7.002, 2.208, 8.518], [9.685, 7.836, 5.663], [5.821, 0.369, 14.915], [1.615, 0.2, 14.809], [7.758, 6.442, 10.231], [0.644, 4.601, 13.417], [9.005, 10.092, 11.928], [1.915, 8.324, 13.26], [5.703, 2.093, 12.551], [8.924, 1.235, 9.967], [4.534, 2.692, 11.586], [4.376, 4.826, 8.438], [2.959, 2.411, 11.227], [5.911, 7.231, 12.066], [6.442, 3.209, 13.436], [0.917, 4.352, 9.825], [0.984, 4.418, 8.195], [2.953, 0.908, 10.566], [1.898, 7.55, 14.659], [9.368, 2.627, 7.688], [0.56, 8.361, 12.412], [7.318, 6.586, 5.533], [1.026, 5.926, 5.937], [5.529, 4.662, 6.078], [3.847, 8.435, 19.326], [3.631, 6.523, 22.813], [6.118, 1.277, 24.572], [3.631, 10.023, 22.815], [7.135, 1.29, 18.025], [6.161, 6.524, 22.616], [0.914, 6.519, 22.636], [1.849, 9.879, 16.187], [6.118, 4.775, 24.57], [3.319, 1.269, 24.633], [5.263, 10.132, 19.093], [8.558, 8.271, 24.636], [0.873, 4.77, 24.593], [6.118, 8.28, 24.566], [8.888, 3.016, 22.821], [1.926, 1.736, 15.07], [6.642, 9.883, 20.512], [3.668, 8.146, 15.466], [2.337, 8.108, 20.602], [-0.13, 4.77, 20.791], [5.04, 4.671, 20.978], [6.16, 10.03, 22.612], [2.17, 6.52, 24.216], [0.657, 8.698, 18.819], [6.218, 6.318, 20.502], [0.223, 9.915, 17.437], [10.006, 1.268, 23.116], [1.056, 10.049, 20.417], [7.411, 10.021, 24.2], [2.652, 3.023, 18.99], [0.915, 10.021, 22.635], [7.686, 5.261, 12.598], [10.174, 1.216, 21.047], [2.17, 3.019, 24.216], [0.449, 0.852, 18.774], [10.003, 4.768, 23.118], [4.822, 6.541, 19.098], [7.411, 6.521, 24.203], [2.17, 10.02, 24.216], [8.888, 10.019, 22.819], [7.466, 8.051, 20.15], [1.738, 5.903, 18.841], [6.163, 3.019, 22.613], [0.818, 2.634, 20.385], [4.917, 1.399, 21.05], [7.367, 1.298, 20.189], [7.411, 3.018, 24.202], [3.318, 8.27, 24.632], [4.749, 4.773, 23.097], [6.261, 3.012, 20.573], [8.951, 4.845, 19.151], [0.915, 3.015, 22.634], [3.634, 3.022, 22.817], [0.697, 6.902, 20.357], [3.801, 1.292, 19.43], [5.107, 8.287, 20.97], [4.748, 8.274, 23.094], [4.751, 1.273, 23.096], [9.384, 3.038, 14.852], [0.874, 8.272, 24.593], [8.557, 4.768, 24.634], [1.195, 3.911, 16.209], [10.004, 8.271, 23.118], [7.58, 4.587, 20.588], [10.213, 8.472, 21.076], [5.496, 2.416, 18.742], [0.875, 1.272, 24.593], [8.561, 1.267, 24.635], [0.174, 3.604, 18.542], [8.888, 6.52, 22.824], [3.317, 4.772, 24.631], [4.928, 6.623, 15.255], [2.775, 10.131, 19.034], [9.053, 1.974, 12.645], [3.796, 4.997, 17.172], [9.522, 6.736, 19.061], [9.717, 3.344, 16.774], [9.161, 5.015, 16.902], [9.295, 8.586, 16.886], [9.396, 4.11, 12.442], [5.504, 6.219, 17.225], [2.199, 4.452, 17.837], [7.864, 9.917, 18.584], [2.261, 1.312, 20.814], [8.248, 2.994, 18.13], [5.578, 4.722, 14.458], [8.11, 7.979, 18.191], [6.588, 7.852, 17.074], [3.534, 4.304, 14.207], [-0.013, 0.074, 14.47], [8.985, 1.164, 14.564], [1.916, 3.507, 14.18], [3.816, 7.83, 17.344], [9.071, 1.19, 16.518], [6.076, 1.144, 16.31], [7.174, 6.003, 18.558], [2.345, 9.889, 13.619], [2.109, 2.421, 12.601]]}, "run_times": ["melt and quench of 2 cells with the learned potential PET-MAD, 64 runs (170 atoms): 2,376 to 5,275 s each on 4 vCPUs (AMD EPYC, Intel Xeon).", "r²SCAN relaxation, 128 runs (170 atoms): 103 to 959 s each on 16 vCPUs (AMD EPYC, Intel Xeon).", "HSE06 single point, 4 runs (170 atoms): 453 to 756 s each on 16 vCPUs (AMD EPYC, Intel Xeon)."]}